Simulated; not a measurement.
{"film": "amorphous In–Ga oxide (In:Ga = 1:1)", "defect": "one H in an oxygen vacancy", "method": "Plane-wave PAW DFT in VASP 6.6.1, with the potentials In_d, Ga_d_GW, Zn, O and H, at 450 eV, in a periodic amorphous cell of about 72 metal atoms, made self-consistent at the one k-point (¼, ¼, ¼). Each run begins with a rough one in PBEsol, which in a charged cell gives a BRMIX warning, as it starts from neutral atoms. Every run is a single point at a structure that r²SCAN relaxed in our DFT code, in a cell that a learned potential had quenched. A defect's structure is a minimum from a search about one site. It needn't be the lowest there, nor its charge the stable one. The cell has one defect for about 100 O, and a uniform background cancels any charge. Its O are matched to the perfect film's by the least movement, which also names any vacant site, and a distance from the defect is from the nearest of that site and its H. r²SCAN and LAK are meta-GGAs, and HSE06 is a screened hybrid. A shift is a core electron's binding energy, as XPS sees it, less its element's mean in the perfect cell. An initial-state shift has no hole, and is that of the depth of r²SCAN's 1s level, for the metals too. A shift with the hole comes from the cost in total energy of taking an electron from one atom's O 1s, In 3d, Ga 2p or Zn 2p shell and out of the cell, while the valence electrons relax, without spin, and the atoms and the other core electrons are held. That cost less the 1s level's depth is set against its mean over eight O, or two atoms of that metal, drawn at random from the perfect cell, and the difference is added to the initial-state shift. A defect's cell is aligned with the perfect one on the levels of the half of the atoms that lie furthest from the defect. The atoms described are any hydroxyl's O, the nearest metal to any H on metal and, where electrons are trapped, the nearby metal or pair of metals whose spheres gain most s electrons in r²SCAN. Beside an H, those must also match the metals that hold the electrons in our DFT code. If that leaves no O or no metal, the most changed one is added, which is that within 4 Å whose 1s level the defect moves most, up or down. In, Ga and Zn count as bonded to O within 2.65, 2.35 and 2.5 Å, and to H within 2.45, 2.2 and 2.25, and H to O within 1.3.", "film's_making": "The film is modelled by 8 cubic, periodic and stoichiometric cells of 180 atoms, with no surface and no hydrogen of their own. A learned potential cooled each from a melt, at 10 K/ps from 1,900 to 700 K, at no pressure. r²SCAN relaxed the cells to zero pressure, though a cube keeps a shear stress of about 1 GPa, and aged them: it put a vacancy (neutral, and +2) or a proton at each O, or a hydride beside each metal atom, relaxed, undid that and relaxed again, and kept any form that was over 0.04 eV lower with no O–O or metal–metal bond. A wider search can still find lower ones. A sputtered or ALD film isn't made so, and its structure may differ.", "known_errors": "An initial-state shift can have the wrong sign beside a defect: in our first 450 or so defects, r²SCAN's hole added 0.4 to 1.0 eV at a hydroxyl, and took 0.3 to 1.0 eV from a metal with trapped electrons, 0.2 ± 0.1 from a hydride's metal and 0.1 ± 0.2 from an O beside a vacancy. Beside a charged defect that was alone, with no free carriers, the shifts would be roughly 0.2 eV higher for each positive charge and lower for each negative one, which can be 100% of them, and that isn't added. The few drawn atoms leave the zero of the shifts with a hole unsure by about 0.04 eV, or 8% of a shift of 0.5 eV. In five defects' cells, a cutoff of 600 eV or four k-points moved r²SCAN's shifts by at most 0.01 eV, or 2% of their mean size. Between gases, such shifts were within about 5% of those of PySCF with all electrons, though each metal had only two or three gases. No larger cell was tried, and no second code has repeated a film.", "lab_check": "Against hydroxyls' measured O 1s shifts in eight crystalline hydroxides and oxyhydroxides, r²SCAN's were 14% (0.16 eV) off on average, mostly too small, which passes our bar of 25%. LAK's and HSE06's were 12% off. In amorphous InGaZnO₄, ZnGa₂O₄ and ZnAl₂O₄, seven separations of O 1s from a metal's line, less the same in that metal's own oxide, were 92% (0.23 eV) off in r²SCAN, which misses that bar, though the sources themselves scatter by 0.1 to 0.3 eV. The shifts of metal–metal bonds in GaSe and InSe had the right sign and were 33% too small, but are too few for a test. No shift at a vacancy or a hydride was checked.", "series": "XPS shifts: single H atoms in oxygen vacancies in amorphous In–Ga oxide (In:Ga = 1:1)", "cell": {"name": "cell 2, site 102", "atoms_with_no_defect": "In36 Ga36 O108", "side_Å": 13.21, "film's_density_g/cm³": 6.02}, "charge": "+1", "hydrogen_is": "H on metal", "metals_about_the_vacant_site_in_the_perfect_film": "In3Ga", "atoms_within_4_Å_of_the_defect_or_described_below,_by_their_numbers_in_this_cell,_xyz_in_Å": "the vacant site: 0.02 -0.32 0.36; H 179: 0.00 0.00 0.00; Ga 38: -1.40 -0.10 -0.88; In 25: 0.72 1.74 0.56; O 121: -0.19 1.10 2.33; In 28: 0.23 -2.83 -0.01; O 110: -1.35 -1.91 -1.09; O 171: 1.64 -0.84 -1.89; O 82: -2.61 -0.10 0.77; O 97: -0.65 0.73 -2.52; O 157: -0.75 -2.42 1.95; In 33: -1.61 -0.48 2.57; O 127: -1.17 2.60 -0.51; O 122: 2.11 -2.33 0.66; O 92: 1.59 2.23 -1.25; Ga 53: 1.28 0.96 -2.61; O 151: 2.74 1.00 1.14; In 22: 2.68 -0.81 2.07; O 167: -2.90 0.86 -1.49; In 15: -3.14 2.06 0.29; Ga 67: -1.99 2.38 -2.43; O 83: 1.79 -1.27 3.82", "about_this_form": ["The perfect film here is a lower form of the cell, to which the search for this defect led, though the drawn atoms are the first form's."], "atoms": [{"line": "O 1s of atom 121", "is": "the most changed O within 4 Å", "neighbours_(and_how_many_O_each_metal_has)": "In at 2.08 Å (5 O), In at 2.09 Å (5 O), In at 2.14 Å (6 O)", "from_the_defect_Å": 2.43, "in_the_perfect_film": "In at 2.05 Å (5 O), In at 2.09 Å (6 O), In at 2.09 Å (6 O)", "moved_from_there_Å": 0.26, "initial-state_shift_in_r²SCAN_eV": -0.1, "of_which_the_change_from_the_perfect_film_eV": 0.4, "shift_with_the_hole_eV": {"r²SCAN": -0.32, "LAK": -0.32, "HSE06": -0.32}}, {"line": "Ga 2p of atom 38", "is": "the nearest metal to an H on metal", "neighbours": "O at 1.82, 1.89, 1.98 and 2.05 Å; H at 1.66 Å; nearest metal Ga at 2.98 Å", "from_the_defect_Å": 1.66, "in_the_perfect_film": "O at 1.82, 1.88, 1.90, 2.00 and 2.08 Å; nearest metal Ga at 2.99 Å", "moved_from_there_Å": 0.08, "initial-state_shift_in_r²SCAN_eV": 0.2, "of_which_the_change_from_the_perfect_film_eV": 0.4, "shift_with_the_hole_eV": {"r²SCAN": -0.01, "LAK": -0.01, "HSE06": -0.02}}], "other_atoms_within_4_Å": {"columns": "the atom (and its neighbours), its distance from the defect in Å, its initial-state shift in r²SCAN, and the change in that from the perfect film, in eV", "rows": ["In 25 (5 O and 1 H, was 6 O) 1.96 0.02 0.45", "In 28 (5 O, was 6 O) 2.54 -0.06 0.23", "O 110 (In2Ga) 2.55 0.13 0.35", "O 171 (InGa2) 2.64 0.08 0.08", "O 82 (In3Ga) 2.67 0.32 0.27", "O 97 (InGa3) 2.70 0.27 0.06", "O 157 (In3Ga) 2.74 0.77 0.29", "In 33 (6 O) 2.75 -0.14 0.07", "O 127 (In3Ga) 2.90 -0.23 -0.04", "O 122 (In2Ga) 2.91 -0.03 0.14", "O 92 (InGa2) 3.01 -0.34 0.07", "Ga 53 (5 O) 3.06 0.02 0.06", "O 151 (In2Ga) 3.13 0.69 0.14", "In 22 (4 O) 3.20 0.29 0.07", "O 167 (In2Ga2) 3.37 -0.09 0.09", "In 15 (7 O, was 6 O) 3.77 0.59 0.15", "Ga 67 (6 O) 3.94 0.26 -0.02", "O 83 (In2Ga) 4.00 0.29 0.07"]}, "initial-state_shifts_in_r²SCAN_of_the_cell's_107_O": {"mean_change_from_the_perfect_film_of_the_12_within_4_Å_eV": 0.16, "greatest_eV": {"here": 0.92, "at_the_same_sites_in_the_perfect_film": 0.88}, "number_over_+0.8_eV": {"here": 3, "at_the_same_sites_in_the_perfect_film": 3}}, "rough_addition_to_the_shifts_beside_the_defect_if_it_were_alone,_with_no_background_or_free_carriers,_as_a_point_charge_in_the_film's_calculated_static_permittivity_eV": 0.2, "mean_seconds_for_one_hole_on_16_vCPUs,_with_the_last_two_starting_from_r²SCAN's_orbitals": {"the start in PBEsol": 168, "r²SCAN": 278, "LAK": 377, "HSE06": 2369}, "run_times": ["r²SCAN ground state, with core levels and field gradients, in VASP, 2 runs (180 atoms): 467 to 718 s each on 16 vCPUs (AMD EPYC, Intel Xeon).", "single points with a core hole in r²SCAN, then LAK, then HSE06, in VASP, 2 runs (180 atoms): 3,153 to 3,232 s each on 16 vCPUs (AMD EPYC).", "LAK ground state, with core levels and field gradients, in VASP (180 atoms): 1,210 s on 16 vCPUs (AMD EPYC).", "HSE06 ground state, with core levels and field gradients, in VASP (180 atoms): 3,018 s on 16 vCPUs (Intel Xeon)."]}